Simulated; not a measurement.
{"film": "amorphous InGaZnO₄ of low density (4.75 g/cm³)", "defect": "two added H, from a split H₂", "method": "Plane-wave PAW DFT in VASP 6.6.1, with the potentials In_d, Ga_d_GW, Zn, O and H, at 450 eV, in a periodic amorphous cell of about 72 metal atoms, made self-consistent at the one k-point (¼, ¼, ¼). Each run begins with a rough one in PBEsol, which in a charged cell gives a BRMIX warning, as it starts from neutral atoms. Every run is a single point at a structure that r²SCAN relaxed in our DFT code, in a cell that a learned potential had quenched. A defect's structure is a minimum from a search about one site. It needn't be the lowest there, nor its charge the stable one. The cell has one defect for about 100 O, and a uniform background cancels any charge. Its O are matched to the perfect film's by the least movement, which also names any vacant site, and a distance from the defect is from the nearest of that site and its H. r²SCAN and LAK are meta-GGAs, and HSE06 is a screened hybrid. A quadrupole coupling, as NMR sees it, is C_Q = eQV_zz/h, where V_zz is the largest principal value in size of the electric field gradient at the nucleus, with the atoms at rest and no spin. η is that tensor's asymmetry, from 0 to 1, and near 1 the sign of C_Q means little. Q is 2.85783 for ²H, −25.58 for ¹⁷O, 772 for ¹¹⁵In, 107 for ⁷¹Ga and 122 for ⁶⁷Zn, in mb (Pyykkö, Mol. Phys. 116, 1328, 2018), the last good to 8%. The cores are frozen, so their polarisation is left out. The atoms described are any H, any hydroxyl's O, the nearest metal to any H on metal and, where electrons are trapped, the nearby metal or pair of metals whose spheres gain most s electrons in r²SCAN. Beside an H, those must also match the metals that hold the electrons in our DFT code. If that leaves no O or no metal, the most changed one is added, which is that within 4 Å whose 1s level the defect moves most, up or down. In, Ga and Zn count as bonded to O within 2.65, 2.35 and 2.5 Å, and to H within 2.45, 2.2 and 2.25, and H to O within 1.3.", "film's_making": "The film is modelled by 8 cubic, periodic and stoichiometric cells of 168 atoms, with no surface and no hydrogen of their own. A learned potential cooled each from a melt, at 10 K/ps from 1,900 to 700 K, in a swollen box that it then released, which left it less dense, with wider voids. r²SCAN relaxed the cells to zero pressure, though a cube keeps a shear stress of about 1 GPa, and aged them: it put a vacancy (neutral, and +2) or a proton at each O, or a hydride beside each metal atom, relaxed, undid that and relaxed again, and kept any form that was over 0.04 eV lower with no O–O or metal–metal bond. A wider search can still find lower ones. A sputtered or ALD film isn't made so, and its structure may differ.", "known_errors": "Against PySCF's r²SCAN with all electrons in 11 small molecules, the gradients at In, Ga and Zn were on average 10 to 12% too small with the usual potentials, and 2 to 4% with semicore ones, which free the next s and p shells. With either they were about 4% too small at O, and 3% too large at H. In four cells of amorphous InGaZnO₄, semicore potentials raised In's by 10%, Ga's by 9% and Zn's by 4%. No value here is corrected for that. In five defects' cells with the usual potentials, a cutoff of 600 eV or four k-points moved an element's in r²SCAN by under 1% on average. No larger cell was tried, and no second code has repeated a film.", "lab_check": "Against seven measured couplings of Zn, Ga and O in crystalline oxides and hydroxides, r²SCAN's median miss was 20%, which misses our bar of 15%, LAK's 20% and HSE06's 18%. r²SCAN's were 20 to 26% too small at three Ga, 43% at the one Zn, and up to 17% too large at three O. With semicore potentials, which we tried afterwards, its median miss was 18%. We found none at In or H, or in a film.", "series": "Quadrupole couplings: split H₂ molecules in amorphous InGaZnO₄ of low density (4.75 g/cm³)", "cell": {"name": "cell 1, site 89", "atoms_with_no_defect": "In24 Ga24 Zn24 O96", "side_Å": 13.92, "film's_density_g/cm³": 4.75}, "charge": "0", "hydrogen_is": "one H on metal and a hydroxyl", "atoms_within_4_Å_of_the_defect_or_described_below,_by_their_numbers_in_this_cell,_xyz_in_Å": "H 168: 0.00 0.00 0.00; H 169: -0.98 0.42 -1.34; O 105: -1.43 1.05 -1.94; In 15: 1.13 1.14 0.68; Zn 66: -0.26 2.65 -1.90; Zn 60: -3.20 1.27 -0.85; In 22: -0.45 0.39 -4.08; O 162: -1.52 -1.30 -3.74; O 129: 0.37 3.09 -0.15; O 124: 0.84 1.91 -3.39; O 147: -4.11 -0.09 -1.66; O 144: 2.75 1.30 -1.01; O 167: 2.79 0.30 1.63; O 139: -2.87 2.58 0.38; Zn 51: -3.31 -1.00 -3.32; O 154: 0.93 2.04 2.56; O 94: -1.09 4.05 -2.98", "about_this_form": ["This form is a minimum in r²SCAN, but not in HSE06. Relaxing it in HSE06 in our DFT code led to another structure, with a move of 0.5 Å and a formation energy about 0.1 eV lower. All values here, HSE06's included, are at r²SCAN's structure."], "nuclei": [{"nucleus": "²H of atom 168", "is": "an H on metal", "neighbours_(and_how_many_O_each_metal_has)": "In at 1.74 Å (4 O); nearest O at 2.63 and 3.11 Å; H at 1.71 Å", "C_Q_MHz": {"r²SCAN": 0.059, "LAK": 0.061, "HSE06": 0.059}, "η": {"r²SCAN": 0.14, "LAK": 0.14, "HSE06": 0.14}}, {"nucleus": "²H of atom 169", "is": "a hydroxyl's H", "neighbours_(and_how_many_O_each_metal_has)": "nearest O at 0.976 and 3.00 Å; its O has Zn at 1.98 Å (4 O), Zn at 2.10 Å (3 O), In at 2.44 Å (5 O); H at 1.71 Å", "C_Q_MHz": {"r²SCAN": 0.269, "LAK": 0.268, "HSE06": 0.271}, "η": {"r²SCAN": 0.04, "LAK": 0.04, "HSE06": 0.04}}, {"nucleus": "¹⁷O of atom 105", "is": "a hydroxyl's O", "neighbours_(and_how_many_O_each_metal_has)": "Zn at 1.98 Å (4 O), Zn at 2.10 Å (3 O), In at 2.44 Å (5 O); H at 0.976 Å", "from_the_defect_Å": 0.98, "in_the_perfect_film": "Zn at 1.88 Å (3 O), Zn at 1.89 Å (4 O), In at 2.14 Å (5 O)", "moved_from_there_Å": 0.36, "in_the_perfect_film_in_r²SCAN": {"C_Q_MHz": -3.29, "η": 0.91}, "C_Q_MHz": {"r²SCAN": -5.73, "LAK": -5.99, "HSE06": -5.76}, "η": {"r²SCAN": 0.35, "LAK": 0.32, "HSE06": 0.36}}, {"nucleus": "¹¹⁵In of atom 15", "is": "the nearest metal to an H on metal", "neighbours": "O at 2.09, 2.09, 2.25 and 2.34 Å; H at 1.74 Å; nearest metal Zn at 3.03 Å", "from_the_defect_Å": 1.74, "in_the_perfect_film": "O at 2.06, 2.08, 2.12, 2.17 and 2.23 Å; nearest metal Ga at 2.92 Å", "moved_from_there_Å": 0.6, "in_the_perfect_film_in_r²SCAN": {"C_Q_MHz": 427, "η": 0.02}, "C_Q_MHz": {"r²SCAN": -368, "LAK": -358, "HSE06": -384}, "η": {"r²SCAN": 0.69, "LAK": 0.69, "HSE06": 0.69}}], "other_atoms_within_4_Å": {"columns": "the atom (and its neighbours), its distance from the defect in Å, C_Q in MHz in the perfect film in r²SCAN, the same here in r²SCAN, LAK and HSE06, and η here in r²SCAN", "rows": ["Zn 66 (4 O) 2.40 24.0 -14.4 -14.8 -15.2 0.99", "Zn 60 (3 O) 2.43 54.1 -50.3 -50.2 -53.1 0.84", "In 22 (5 O) 2.79 277 -240 -237 -256 0.64", "O 162 (In2Zn) 3.00 4.09 3.95 3.55 4.15 0.12", "O 129 (InGaZn2) 3.11 2.18 -2.76 -2.63 -2.82 0.53", "O 124 (InGaZn, was In2GaZn) 3.11 -3.19 -3.54 -3.27 -3.74 0.83", "O 147 (InGaZn2) 3.19 -3.41 -3.52 -3.26 -3.60 0.70", "O 144 (In2Ga2, was In2Ga) 3.20 4.22 2.93 2.80 3.03 0.88", "O 167 (In2Zn) 3.24 4.18 4.62 4.18 4.85 0.68", "O 139 (GaZn2) 3.34 5.22 5.14 4.72 5.29 0.43", "Zn 51 (4 O) 3.38 29.3 27.7 28.0 28.3 0.65", "O 154 (InGaZn) 3.40 4.44 4.32 3.93 4.49 0.75", "O 94 (In2Zn2) 3.98 1.18 -1.57 -1.44 -1.64 0.69"]}, "run_times": ["r²SCAN ground state, with core levels and field gradients, in VASP, 2 runs (168 to 170 atoms): 685 to 824 s each on 16 vCPUs (AMD EPYC, Intel Xeon).", "LAK ground state, with core levels and field gradients, in VASP (170 atoms): 755 s on 16 vCPUs (Intel Xeon).", "HSE06 ground state, with core levels and field gradients, in VASP (170 atoms): 2,651 s on 16 vCPUs (Intel Xeon)."]}